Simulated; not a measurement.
{"formula": "NaPb2LaSe4", "space_group": "P2/m", "property": "refractive index and optical absorption", "method": {"name": "r²SCAN+rVV10 by independent particles, moved to HSE06's gap, without excitons, local fields, phonons or spin–orbit coupling", "program": "dft", "known_error": "In our tests on 54 crystals with direct gaps over 1.2 eV, it missed the refractive index measured below the gap by 3% on average, while Abbe numbers were about a quarter too high, and absorption near the edge was often only half the measured."}, "notes": ["If p, d or f levels of Pb form a band edge, spin–orbit coupling mixes them, which can brighten a weak or forbidden transition, though not one that parity forbids. r²SCAN+rVV10 misplaces the f levels of La, so the transitions from or to them are unreliable.", "The onsets share the error of HSE06's gap. In our tests on 56 compounds of Tl, Pb or Bi, HSE06 without spin–orbit coupling missed the measured gap by 0.5 eV on average, and was usually too wide.", "Coordinates of k are in the reciprocal axes of the conventional cell.", "The remaining notes are on the crystal's structure and ground state.", "Without spin–orbit coupling, the gap in r²SCAN+rVV10 of a compound of Pb, Bi or Po can be far wider than the real one, as it is in PbTe and Bi₂Te₃.", "With spin–orbit coupling a gap in r²SCAN+rVV10 is usually too narrow, so it needn't be nearer the real one than the gap without."], "caution": "Some of these results are doubtful; see the notes after them.", "structure": {"cell": {"a": 7.357, "b": 4.333, "c": 7.54, "beta": 108.82}, "sites": [["Na", "1a", 0, 0, 0], ["Pb", "1f", 0, 0.5, 0.5], ["Pb", "1g", 0.5, 0, 0.5], ["La", "1e", 0.5, 0.5, 0], ["Se", "2m", 0.2535, 0, 0.7594], ["Se", "2n", 0.2526, 0.5, 0.2438]], "relaxed_in": "r²SCAN+rVV10", "starting_structure": "a calculated one from the Alexandria database"}, "values": {"refractive_index_at_long_wavelengths": 2.92, "electronic_permittivity": 8.51, "refractive_index_at_589_nm": 3.3, "refractive_index_at_589_nm_by_polarisation": {"at 38° from a": 3.22, "along b": 3.29, "at 19° from c": 3.38}, "birefringence_at_long_wavelengths": 0.124, "birefringence_at_589_nm": 0.162, "abbe_number": null, "onset_of_direct_absorption_at_1_per_μm_eV": 2.52, "onset_above_band_gap_eV": 0.61, "onset_of_direct_absorption_at_10_per_μm_eV": 3.0, "direct_absorption_at_589_nm_per_μm": 0.26, "efficiency_of_an_ideal_solar_cell_0.5_μm_thick_by_direct_absorption_percent": 12.7}, "ground_state": {"method": "r²SCAN+rVV10", "program": "dft", "energy_above_hull_meV_per_atom": 28, "magnetic_order": "none"}, "notes_on_the_results": {"notes": ["Every transition is moved up by 0.22 eV, which makes the least direct gap 1.91 eV, as in HSE06. That is also its band gap.", "The transition across r²SCAN+rVV10's least direct gap, at the zone-boundary point k = (0, 0, 0.5), is weak: its Kane energy 2|p|²/m is 0.37 eV, as a mean over polarisations. The first transition at that point whose mean Kane energy is 1 eV or more lies 0.53 eV higher.", "Direct absorption that is under 1 per μm, but can still matter in a thick piece, begins at the least direct gap of 1.91 eV.", "The polarisations' onsets lie close together: their spread, from where one reaches 1 per μm to where all do, is 0.07 eV.", "Up to 9 eV, the mean ε₂, smoothed by 0.1 eV, has a peak of 20 at 4.1 eV.", "Light of 589 nm lies above the direct gap, so the index there is the real part of a complex one, which we haven't tested and which can change fast with the wavelength. The mean index rises by 0.4240 from 656 to 486 nm, for an Abbe number of 5.4, which doesn't count, since the crystal absorbs at or near those wavelengths.", "Sunlight (AM1.5G) offers 16.7 mA/cm² above the band gap of 1.91 eV, of which a film 500 nm thick on a mirror, with no reflection at its front, absorbs 8.6. With only the radiative loss of a perfect absorber with that gap, a film's efficiency would be 12.7%.", "Spin–orbit coupling, which is left out, narrows the least direct gap by 0.45 eV, and may move the onsets by as much. The absorption at 589 nm could then be much stronger. A solar cell's efficiency could be far from this one."]}, "run_times": {"this_property": ["HSE06 single point with band energies (8 atoms, 48 k-points, bands at 3 k-points): 26 s on 16 vCPUs (Intel Xeon).", "r²SCAN+rVV10 single point with independent-particle optics (8 atoms, 80 k-points, 109 bands, k·p interpolation between the k-points): 85 s on 4 vCPUs (Intel Xeon).", "r²SCAN+rVV10 single point with independent-particle optics (8 atoms, 80 k-points, 1 k-point for the optics, 28 empty bands): 37 s on 4 vCPUs (Intel Xeon).", "Together these used 15 vCPU-minutes."]}}